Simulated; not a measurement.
{"formula": "Fr2Li2CoO4", "space_group": "P-1", "property": "electric field gradients and quadrupole couplings", "method": {"name": "r²SCAN+U (U = 2.3 eV on Co)", "program": "dft", "known_error": "In our tests on 74 crystals, none a known magnet or with a U, 83 quadrupole couplings lay typically 10% from the measured ones, but small ones can be far off, and in four salts with nearly degenerate d orbitals Fe's Mössbauer splittings were mostly 1.6 to 3 times too large."}, "notes": ["The gradients are for atoms at rest. Vzz is the tensor's principal value of largest size. A coupling is the size of eQVzz/h, for the isotope's tabulated quadrupole moment Q (Stone, IAEA, INDC(NDS)-0833, 2021). A site's number counts its element's sites in the structure's order.", "We haven't compared a gradient at Fr1 and Fr2 with measurement, so the known error doesn't cover it.", "The gradients are those of the magnetic state, whose order, uneven filling of the orbitals or slight distortion can give a site a gradient or an asymmetry that the structure's symmetry forbids. Where it makes a site's atoms differ, the largest is given. An NQR line leaves out the hyperfine field of that order, which would split it.", "The values leave out spin–orbit coupling.", "The remaining notes are on the crystal's structure and ground state.", "Nearly all the compounds of Fr from which the hull is built are copies of like elements' compounds, so a missing competing phase is likelier than usual.", "In our tests on oxides, the gap in r²SCAN with a U missed measured ones by 0.5 eV on average, and was about as often too wide as too narrow.", "r²SCAN+U can choose the wrong magnetic order, or give one to a crystal that really has none."], "caution": "Some of these results are doubtful; see the notes after them.", "values": {"sites": {"Fr1": {"Vzz_1e21_V_per_m2": 21.8, "asymmetry": 0.33}, "Fr2": {"Vzz_1e21_V_per_m2": -14.3, "asymmetry": 0.91}, "Li1": {"Vzz_1e21_V_per_m2": 0.158, "asymmetry": 0.05, "isotope": "7Li", "quadrupole_coupling_size_MHz": 0.153, "highest_NQR_line_MHz": 0.077}, "Li2": {"Vzz_1e21_V_per_m2": 0.21, "asymmetry": 0.84, "isotope": "7Li", "quadrupole_coupling_size_MHz": 0.204, "highest_NQR_line_MHz": 0.113}, "Co": {"Vzz_1e21_V_per_m2": 4.74, "asymmetry": 0.99, "isotope": "59Co", "quadrupole_coupling_size_MHz": 48.1, "highest_NQR_line_MHz": 9.22}, "O1": {"Vzz_1e21_V_per_m2": 4.0, "asymmetry": 0.59, "isotope": "17O", "quadrupole_coupling_size_MHz": 2.48, "highest_NQR_line_MHz": 0.701}, "O2": {"Vzz_1e21_V_per_m2": 2.63, "asymmetry": 0.44, "isotope": "17O", "quadrupole_coupling_size_MHz": 1.63, "highest_NQR_line_MHz": 0.472}, "O3": {"Vzz_1e21_V_per_m2": 4.92, "asymmetry": 0.15, "isotope": "17O", "quadrupole_coupling_size_MHz": 3.05, "highest_NQR_line_MHz": 0.91}, "O4": {"Vzz_1e21_V_per_m2": 3.76, "asymmetry": 0.76, "isotope": "17O", "quadrupole_coupling_size_MHz": 2.33, "highest_NQR_line_MHz": 0.641}}}, "structure": {"cell": {"a": 5.758, "b": 5.909, "c": 9.603, "alpha": 84.1, "beta": 75.55, "gamma": 87.29}, "sites": [["Fr", "2i", 0.0089, 0.15, 0.2933], ["Fr", "2i", 0.279, 0.7278, 0.0203], ["Li", "2i", 0.1989, 0.5869, 0.4228], ["Li", "2i", 0.423, 0.1865, 0.4467], ["Co", "2i", 0.3661, 0.3182, 0.7014], ["O", "2i", 0.1414, 0.3568, 0.5945], ["O", "2i", 0.2457, 0.2007, 0.8803], ["O", "2i", 0.3989, 0.861, 0.4058], ["O", "2i", 0.4749, 0.4285, 0.2937]], "relaxed_in": "r²SCAN+U (U = 2.3 eV on Co)", "starting_structure": "a guess, made by putting other elements into another crystal's structure, with its cell estimated from like compounds, by learned potentials and a fit to DFT's volumes"}, "ground_state": {"method": "r²SCAN+U", "program": "dft", "energy_above_hull_meV_per_atom": 10, "magnetic_order": "antiferromagnetic", "kind_of_order_is_decided_in_this_method": false}, "notes_on_the_results": {"notes": ["By Löwdin's projections, Co's d orbitals hold 6.91 electrons, and dxy + dx²−y² − (dxz + dyz)/2 − dz² is +0.03, with z along the axis of Vzz. These counts move charge from anions to cations, so they compare only between sites with like neighbours, and to about 0.03 electron. A positive imbalance makes Vzz more positive, but uneven p orbitals, which aren't counted, often outweigh it.", "Where the asymmetry is near 1, Vzz's sign and axis say little."]}, "run_times": {"this_property": ["r²SCAN+U single point with electric field gradients (18 atoms, 140 k-points, spin-polarised): 82 s on 16 vCPUs (Intel Xeon).", "r²SCAN+U single point (18 atoms, 140 k-points, spin-polarised): 3.1 min on 16 vCPUs (Intel Xeon).", "Together these used 72 vCPU-minutes."]}}